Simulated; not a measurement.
{"formula": "Ca2Pt5Si3", "space_group": "Ibam", "property": "relaxed structure and formation energy", "method": {"name": "r²SCAN", "program": "our DFT code", "known_error": "On alloys and other crystals with few anions or none in our tests, it missed measured formation enthalpies by 0.05 eV per atom and volumes by 1.5% on average. Its competing phases and elements may have used any of our builds. Put on one zero, their energies agreed within 0.13 meV per atom in nine of ten, but about one magnetic run in fifty ended in another state."}, "notes": ["A learned potential took the relaxation's first steps, and DFT finished it. No distortion of lower symmetry was looked for, except any that an order of spins or orbitals brings, so the crystal may be unstable against one.", "The values with spin–orbit coupling rest on a further run, with no atom moved. All the others leave it out. In our tests on six compounds, our DFT code and VASP differed by 0.01 eV per atom on average in the coupling's effect on the formation energy.", "The hull is built from a list of measured and predicted phases of these elements, in the same method. Most of those were relaxed by a learned potential and then loosely by DFT, which in a few left the potential's cell as it was.", "In our tests the cohesive energies of 22 transition metals missed by 0.4 eV per atom on average, and a compound carries its elements' errors in proportion.", "The states at the Fermi level are averaged over about 0.1 eV.", "A label such as Pt1 counts that element's sites, in the structure's order.", "The formation energy is relative to fcc Ca, fcc Pt and diamond Si.", "Our list of phases has no other structure of this formula, so none was compared."], "structure": {"cell": {"a": 9.532, "b": 13.044, "c": 5.73}, "sites": [["Ca", "8j", 0.2343, 0.3682, 0], ["Pt", "4a", 0, 0, 0.25], ["Pt", "8g", 0, 0.2173, 0.25], ["Pt", "8j", 0.1143, 0.6202, 0], ["Si", "4b", 0.5, 0, 0.25], ["Si", "8j", 0.1414, 0.1129, 0]], "relaxed_in": "r²SCAN", "before_relaxation": {"source": "a guess, made by putting other elements into another crystal's structure, and relaxing or resizing it with learned potentials", "space_group": "Ibam", "cell": {"a": 9.48, "b": 13.08, "c": 5.755}, "sites": [["Ca", "8j", 0.2337, 0.3651, 0], ["Pt", "4a", 0, 0, 0.25], ["Pt", "8g", 0, 0.2153, 0.25], ["Pt", "8j", 0.112, 0.6209, 0], ["Si", "4b", 0.5, 0, 0.25], ["Si", "8j", 0.1415, 0.1105, 0]]}}, "values": {"formation_energy_eV_per_atom": -1.009, "energy_above_hull_meV_per_atom": 17, "cohesive_energy_eV_per_atom": 5.67, "band_gap_eV": 0.0, "states_at_fermi_level_per_eV_per_atom": 0.52, "unenhanced_sommerfeld_coefficient_mJ_per_K2_per_mol_of_atoms": 1.23, "density_g_per_cm3": 10.63, "volume_Å3_per_atom": 17.81, "magnetic_order": "none", "formation_energy_with_spin_orbit_eV_per_atom": -0.989, "band_gap_with_spin_orbit_eV": 0.0, "states_at_fermi_level_with_spin_orbit_per_eV_per_atom": 0.5, "dimensions_of_bonding": 3, "is_polar": false, "nearest_neighbours_Å": {"Pt–Si": 2.33, "Ca–Pt": 3.09}, "neighbours": {"Ca": "11 Pt at 3.09 to 3.54 Å and 6 Si at 3.11 to 3.45 Å [1 more Si at 3.89 Å]", "Pt1": "4 Si at 2.46 Å, 4 Pt (2 at 2.84 and 2 at 2.87 Å) and 4 Ca at 3.38 Å", "Pt2": "2 Si at 2.39 Å (111° apart), 5 Pt (2 at 2.78, 1 at 2.84 and 2 at 2.87 Å) and 4 Ca (2 at 3.12 and 2 at 3.30 Å)", "Pt3": "3 Si (1 at 2.33 and 2 at 2.39 Å), 2 Pt at 2.78 Å and 5 Ca at 3.09 to 3.54 Å", "Si1": "4 Pt at 2.39 Å, 2 Si at 2.87 Å and 4 Ca at 3.16 Å", "Si2": "5 Pt (1 at 2.33, 2 at 2.39 and 2 at 2.46 Å) and 4 Ca (2 at 3.11, 1 at 3.40 and 1 at 3.45 Å) [1 more Ca at 3.89 Å]"}, "lowest_mixture_of_other_formulas": [{"formula": "CaPt3Si2", "space_group": "C2/m", "share_of_atoms": 0.6, "formation_energy_eV_per_atom": -0.988, "structure_is_by_analogy": true}, {"formula": "CaPt2Si", "space_group": "Cmcm", "share_of_atoms": 0.4, "formation_energy_eV_per_atom": -1.082, "structure_is_from": "our own calculations"}], "energy_above_that_mixture_meV_per_atom": 17}, "notes_on_the_results": {"notes": ["The relaxed crystal is itself among the listed phases, one built by analogy with a form of Sr₂Pt₅Si₃.", "No lower state came from starting with parallel spins."]}, "run_times": {"relaxation_and_ground_state": ["The learned potential PET-MAD, first guess at the structure, which DFT may not use (20 atoms): 12 s on 4 vCPUs (AMD EPYC).", "Our DFT code, r²SCAN single point, 2 runs (20 atoms): 30 s (96 k-points, light settings) and 32 s (32 k-points, spin-polarised) on 4 vCPUs (AMD EPYC).", "Our DFT code, r²SCAN single point, 3 runs (20 atoms): from 13 s (96 k-points, spin-polarised, light settings) to 15 s (288 k-points) on 16 vCPUs (AMD EPYC), summing to 42 s.", "Our DFT code, r²SCAN relaxation (20 atoms, 135 k-points, 6 steps): 19 s on 16 vCPUs (AMD EPYC).", "Our DFT code, r²SCAN single point with band energies (20 atoms, 135 k-points, bands at 123 k-points): 24 s on 16 vCPUs (AMD EPYC).", "Our DFT code, r²SCAN single point with density of states (20 atoms, 45 k-points, 360-point k-mesh for the density of states): 20 s on 16 vCPUs (AMD EPYC).", "Our DFT code, r²SCAN+SOC single point with density of states (20 atoms, 45 k-points, 360-point k-mesh for the density of states): 41 s on 16 vCPUs (AMD EPYC).", "Together these used 44 vCPU-minutes."]}}